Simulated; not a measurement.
{"formula": "CaIrSi", "space_group": "P4/nmm", "property": "optical response and colour of a metal", "method": {"name": "r²SCAN", "program": "dft", "known_error": "In our tests on 21 metals, its reflectance near 633 nm missed the measured one by 4 percentage points in the median, but by 19 to 28 in copper, TiN and AuAl₂, and in an earlier test by 38 in VN."}, "notes": ["The spectrum is that of independent particles, without local fields or spin–orbit coupling. The free electrons' damping isn't calculated, but taken as 0.1 eV. The transitions between bands are smeared by 0.1 eV, and their lifetimes, which would smooth peaks and dips, are left out.", "A reflectance is a flat surface's at normal incidence, and the colour is that of its mirror reflection in daylight. They and ε are means over polarisations. The film is free-standing and has that mean ε, and the sunlight is AM1.5G. The sphere is far smaller than the wavelength, and a value for a range is a mean over photon energy. The dip is the lowest clear local minimum from 390 to 750 nm, and its place is only rough.", "The lowest plasmon is taken as the first energy at which ε₁ rises through zero with an ε₂ under 2, or under 5 if that zero is sharp. The strongest peak of energy loss can lie far higher. Over 8 eV ε₁ often grazes zero, so the plasmon can be many eV wide, and another zero could have counted. Its energy hasn't been tested against measurement."], "values": {"unscreened_plasma_energy_of_free_electrons_eV": 3.79, "polarisation_of_plasmon_and_onset": "none, as they are those of the mean ε", "lowest_plasmon_eV": 16.94, "interband_onset_eV": null, "reflectance_percent": {"450 nm": 37, "550 nm": 51, "633 nm": 51, "650 nm": 51}, "permittivity_at_633_nm": {"ε1": 1.2, "ε2": 14}, "dip_in_reflectance": {"wavelength_nm": 390, "reflectance_percent": 30}, "interband_ε2": {"0.5 eV": 8.4, "0.75 eV": 2.4, "1 eV": 6.5, "1.25 eV": 16, "1.5 eV": 25, "2 eV": 14, "3 eV": 7.7, "5 eV": 6.6}, "colour_CIELAB": {"L*": 76, "a*": -4, "b*": 14, "C*": 15}, "sunlight_absorbed_by_an_opaque_piece_percent": 52, "daylight_through_a_10_nm_film_percent": 33, "width_of_hyperbolic_range_eV": 0.0, "absorption_of_a_small_sphere_in_water_um2_per_um3": {"400 to 700 nm": 22, "700 to 1350 nm": 4.8}, "mean_interband_ε2_from_800_to_2500_nm": 11}, "structure": {"origin_choice": 2, "cell": {"a": 4.11, "c": 6.986}, "sites": [["Ca", "2c", 0.25, 0.25, 0.3305], ["Ir", "2a", 0.75, 0.25, 0], ["Si", "2c", 0.25, 0.25, 0.8161]], "relaxed_in": "r²SCAN", "starting_structure": "a calculated one from the Alexandria database"}, "ground_state": {"method": "r²SCAN", "program": "dft", "energy_above_hull_meV_per_atom": 34, "magnetic_order": "none"}, "notes_on_the_results": {"notes": ["The free electrons' plasma energy is 3.79 eV (3.8 across c and 3.7 along c). The mean ε₁ first rises through zero at 0.82 eV, but with an ε₂ of 5.5 that is too damped to count as a plasmon. The lowest zero that is sharp, or has little loss, is the plasmon at 16.94 eV.", "Up to 8 eV, the mean ε₂ of the transitions between bands has local peaks of 27 at 1.4 eV and 9.7 at 3.5 eV. It is already over 1 at 0.3 eV, the lowest energy that is looked at, so no onset is given. A clear window, in which it stays under 1 just above the plasmon, is looked for only where the plasmon lies under 5 eV.", "At 633 nm, by axis, ε is 6.2 + 16i across c and −8.6 + 12i along c. Depending on the polarisation, it reflects 45% across c and 64% along c, a contrast of 19 points.", "Between 0.5 and 5 eV, a small sphere of it in water absorbs with its most prominent peak at 0.77 eV, where its cross-section for each volume is 13 μm² per μm³ and ε is −2.3 + 5.2i for the polarisation that absorbs most. By 5 eV that cross-section has risen further, to 56. The sphere's plasmon needs ε₁ near −3.5 and a small ε₂.", "From 1.46 eV to 2.48 eV, ε₁ is negative for one polarisation and positive for another, and that is the widest of several such stretches. But to count as hyperbolic it has to be larger in size than ε₂ in both, and no such range is 0.05 eV wide. Within that stretch it comes nearest at 2.00 eV, where ε is 6.3 + 16i across c and −8.1 + 10i along c."]}, "run_times": {"this_property": ["r²SCAN single point with independent-particle optics (6 atoms, 512 k-points, 87 bands, k·p interpolation between the k-points): 47 s on 4 vCPUs (AMD EPYC)."]}}